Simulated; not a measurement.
{"formula": "K3Na2IrO6", "space_group": "C2/m", "property": "orbital make-up of the electronic states", "method": {"name": "r²SCAN, with Löwdin's projections of the states", "program": "our DFT code", "known_error": "In our tests on 61 crystals, our DFT code and VASP agreed within 0.05 eV on a centre and 1 point on a share nine times in ten, but another choice of orbitals often changes a share by 10 to 60% of itself, and typically moves a centre by 0.1 eV, or by 0.3 for an early metal's d and 0.7 for a metal's p."}, "notes": ["Our DFT code projects the states on free atoms' orbitals, made orthogonal by Löwdin's method, and our own script averages over energy, so counts and shares are approximate.", "A shell's centre is the mean energy of the middle 80% of its filled states, over all its element's atoms, and its marks are the means around their 10% and 90% points. Its count includes its share of the bonds, so a formally empty shell has one too.", "What a shell has below the lowest energy that is counted, as in the 2s bands of N, O and F, is left out, so its count can be short.", "Energies are from the Fermi level, and states are counted down to −12 eV, or −17 for K 3p. A shell may have gaps between its marks, so its centre is a mean and needn't be a level. Weight in a distant band can pull a mark far out, and the centre too.", "Densities of states are of both spins, and are converged to about 5%, except beside narrow peaks and in dips. Those at the Fermi level are averaged over about 0.1 eV, so beside a steep edge they take in its tail.", "The empty d shell of K isn't projected on, though those of Ca, Sr and Ba are. So the other atoms' figures take in part of that weight, and can read up to about a fifth higher than they would beside one of those three.", "The rest of the states lies in shells that aren't named, such as most elements' outer s, or in no orbital, as between the atoms. Most metals' empty p shells aren't projected on, so their neighbours' counts and shares take in part of that weight.", "These states are calculated without spin–orbit coupling, which would split Ir 5d.", "The remaining notes are on the crystal's structure and ground state.", "Without a U, r²SCAN can turn an insulating oxide or halide with moments into a metal.", "The magnetic orders were compared without spin–orbit coupling, which is strong on Ir, and can change which is lowest.", "r²SCAN can give a metal moments that are too large, or that the real one lacks, and can choose the wrong order."], "caution": "The crystal's structure or ground state is in some doubt; see the notes after the results.", "structure": {"cell": {"a": 5.835, "b": 10.045, "c": 6.154, "beta": 108.27}, "sites": [["K", "2a", 0, 0, 0], ["K", "4g", 0, 0.3222, 0], ["Na", "4h", 0, 0.1654, 0.5], ["Ir", "2d", 0, 0.5, 0.5], ["O", "4i", 0.295, 0, 0.6914], ["O", "8j", 0.1989, 0.364, 0.6855]], "relaxed_in": "r²SCAN", "starting_structure": "a calculated one from the Alexandria database"}, "values": {"filled_shells": {"K 3p": {"electrons_per_atom": 5.9, "centre_eV": -13.11, "lower_mark_eV": -13.6, "upper_mark_eV": -12.8}, "Ir 5d": {"electrons_per_atom": 5.9, "centre_eV": -5.61, "lower_mark_eV": -6.2, "upper_mark_eV": -1.9}, "O 2p": {"electrons_per_atom": 5.0, "centre_eV": -2.39, "lower_mark_eV": -5.6, "upper_mark_eV": -0.9}}, "states_at_the_fermi_level_per_eV_per_atom": 0.55, "mean_states_per_eV_per_atom_in_ranges_from_the_fermi_level": {"−1.5 to 0 eV": 0.57, "−0.3 to 0 eV": 0.47, "0 to 0.3 eV": 0.28, "0 to 1.5 eV": 0.22}, "shares_at_the_fermi_level_percent": {"O 2p": 62, "Ir 5d": 33, "the rest": 4}, "states_at_the_fermi_level_per_eV_per_atom_of_its_element": {"Ir 5d": 2.2, "O 2p": 0.68}}, "ground_state": {"method": "r²SCAN", "program": "our DFT code", "energy_above_hull_meV_per_atom": 11, "magnetic_order": "ferromagnetic", "kind_of_order_is_decided_in_this_method": false}, "notes_on_the_results": {"notes": ["Within 1.5 eV of the Fermi level the density of states, per eV and atom and averaged over about 0.1 eV, is highest (1.36) at −1.30 eV. It stays above half of that from −2.08 to −1.12 eV, which reaches beyond those 1.5 eV. Within 1.5 eV of the Fermi level it is lowest (0.000) at the upper end of that range.", "The remaining notes are on the crystal's structure and ground state.", "The magnetic order is undecided, since the lowest states are too close to rank with confidence."]}, "run_times": {"this_property": ["Our DFT code, r²SCAN single point with density of states (12 atoms, 384 k-points, 2,156-point k-mesh for the density of states, spin-polarised): 3.2 min on 16 vCPUs (Intel Xeon)."]}}